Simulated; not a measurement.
{"formula": "EuBr3·6H2O", "space_group": "P2/c", "property": "band gap", "method": {"name": "HSE06, without phonons or spin–orbit coupling", "program": "dft", "known_error": "We have no test on trivalent europium, whose empty 4f level may set the gap, and in our tests on three chalcogenides of divalent europium, whose gaps start from 4f levels, HSE06 was 1 to 1.5 eV narrower than the measured gap."}, "notes": ["The least direct gap is taken within one spin.", "HSE06 with spin–orbit coupling isn't set up here for magnets.", "Spin–orbit coupling, which is left out, splits a partly filled f shell, and may change this gap markedly.", "Coordinates of k are in the reciprocal axes of the conventional cell.", "The remaining notes are on the crystal's structure and ground state.", "r²SCAN puts Eu's filled 4f levels too high, which narrows the gap of a compound of divalent Eu or closes it, and its volume can be 5% too small. It also binds trivalent Eu too weakly, by about 0.6 eV for each Eu atom beyond its usual error, in our test against measurement.", "r²SCAN+rVV10 can choose the wrong magnetic order, or give one to a crystal that really has none."], "caution": "The crystal's structure or ground state is in some doubt; see the notes after the results.", "structure": {"cell": {"a": 8.026, "b": 6.736, "c": 12.452, "beta": 127.16}, "sites": [["Eu", "2e", 0, 0.169, 0.25], ["O", "4g", 0.0524, 0.4251, 0.1404], ["O", "4g", 0.2739, 0.0715, 0.2306], ["O", "4g", 0.3285, 0.3148, 0.434], ["H", "4g", 0.0322, 0.4536, 0.8908], ["H", "4g", 0.1935, 0.4707, 0.1778], ["H", "4g", 0.2532, 0.1018, 0.1463], ["H", "4g", 0.3319, 0.0622, 0.7535], ["H", "4g", 0.3667, 0.3408, 0.5235], ["H", "4g", 0.4563, 0.2642, 0.4509], ["Br", "2f", 0.5, 0.6355, 0.25], ["Br", "4g", 0.2002, 0.1595, 0.9469]], "relaxed_in": "r²SCAN+rVV10", "starting_structure": "a measured one from the Crystallography Open Database"}, "values": {"band_gap_eV": 2.18, "gap_type": "indirect, but nearly direct", "valence_top_at": "Γ", "conduction_bottom_at": "zone-boundary point k = (0.5, 0.5, 0)", "least_direct_gap_eV": 2.19, "least_direct_gap_at": "Γ", "band_gap_with_spin_orbit_eV": null}, "ground_state": {"method": "r²SCAN+rVV10", "program": "dft", "energy_above_hull_meV_per_atom": 0, "band_gap_eV": 0.29, "magnetic_order": "ferromagnetic", "kind_of_order_is_decided_in_this_method": false}, "notes_on_the_results": {"notes": ["Both edges belong to the majority spin.", "The remaining notes are on the crystal's structure and ground state.", "Its Eu has a moment of about 6 μB, which marks it as trivalent, or nearly so. The real trivalent ion has no moment in its ground state, since its orbital moment, which is left out here, cancels its spin. r²SCAN+rVV10 also puts its one empty majority-spin 4f level at or just above the Fermi level, which closes any real gap or makes it far too narrow.", "The magnetic order is undecided, since the lowest states are too close to rank with confidence."]}, "run_times": {"this_property": ["HSE06 single point with band energies (44 atoms, 18 k-points, bands at 6 k-points, spin-polarised): 78 s on 16 vCPUs (AMD EPYC)."]}}